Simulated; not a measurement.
{"formula": "MgZnTe2", "space_group": "I-42d", "property": "point defect", "of": {"defect": "Zn on Mg's site"}, "method": {"name": "HSE06 supercell at one k-point, with the atoms held where r²SCAN+rVV10 left them after a search in PBEsol, and corrected for its size", "program": "VASP 6.6.1, with our DFT code for the band gap and the permittivities, and pydefect 0.10.1 for the correction", "known_error": "This sort of defect wasn't checked systematically, but donors' levels deeper than 0.1 eV were 0.3 eV from measured ones on average, and anion vacancies' 0.5 eV."}, "notes": ["Charges from +2 to −2 were calculated, in a supercell of 48 atoms whose images lie 11.7 Å apart. There, at one mean-value k-point, away from Γ, VASP relaxed 16 defect structures with PBEsol, and then, with r²SCAN+rVV10, the best at each charge that the defect held. A relaxation stops, often at its first step in the second functional, once it is predicted to gain under 4 meV more in the first or 8 meV in the second, and that gain is counted. One that runs out of steps may have up to 50 meV left. The size correction (after Kumagai and Oba) uses a static permittivity of 8.6 to 8.7 by axis.", "An electron that might trap itself beside it wasn't sought. Only the nearest neighbours are listed, so longer bonds may be left out.", "The remaining notes are on the crystal's structure and ground state.", "The gap in r²SCAN+rVV10 is typically 20 to 30% too narrow, by our tests.", "With spin–orbit coupling a gap in r²SCAN+rVV10 is usually too narrow, so it needn't be nearer the real one than the gap without."], "caution": "Some of these results are doubtful; see the notes after them.", "structure": {"cell": {"a": 6.289, "c": 12.42}, "sites": [["Mg", "4a", 0, 0, 0], ["Zn", "4b", 0, 0, 0.5], ["Te", "8d", 0.2686, 0.25, 0.125]], "relaxed_in": "r²SCAN+rVV10", "starting_structure": "a calculated one from the Alexandria database"}, "values": {"host_band_gap_eV": 2.79, "stable_charges": [0], "transition_levels": []}, "ground_state": {"method": "r²SCAN+rVV10", "program": "our DFT code", "energy_above_hull_meV_per_atom": 16, "magnetic_order": "none"}, "notes_on_the_results": {"notes": ["VASP then ran HSE06 on one of the defect's structures and on the perfect cell, with the atoms held. Those are the states that were stable in r²SCAN or might become so, and the hybrid hasn't tested any other charge. The valence-band top is the perfect cell's highest level, moved by r²SCAN's step from its k-point to the true top, and the gap of 2.8 eV is HSE06's by our DFT code. These values leave out spin–orbit coupling, which narrows the ground state's gap by 0.26 eV.", "The defect is neutral at every Fermi level, with no level found in the gap. No positive state was found to be stable in the gap. No negative state was found to be stable in the gap.", "Counting from the valence-band top, the study from r²SCAN+rVV10's energies, in the same gap, has no level in the gap.", "At a charge of 0, it has 4 Te at 2.66 Å, where Mg had 4 Te at 2.78 Å.", "HSE06 often makes so wide a gap too narrow, by a few tenths of an eV or, in the widest, by over 2 eV, so levels may lie further from one edge or both than is given, and one just inside the true gap may be missed."]}, "run_times": {"this_property": ["Our DFT code, r²SCAN single point, 2 runs (8 atoms): 8 s (36 k-points) and 10 s (147 k-points) on 4 vCPUs (AMD EPYC).", "Our DFT code, r²SCAN single point with band energies, 3 runs (8 atoms): from 8 s (36 k-points, bands at 3 k-points) to 14 s (36 k-points, bands at 39 k-points) on 4 vCPUs (AMD EPYC), summing to 34 s.", "Our DFT code, HSE06 single point with band energies (8 atoms, 75 k-points, bands at 3 k-points): 77 s on 16 vCPUs (AMD EPYC).", "Our DFT code, r²SCAN DFPT Γ-point phonons, permittivity and Born charges with their ground state (8 atoms, 75 k-points, further k-points of its own for the field's response): 46 s on 16 vCPUs (AMD EPYC).", "pydefect, finite-size charge corrections, 14 runs: 2 to 3 s each on 4 vCPUs (Intel Xeon), summing to 31 s.", "Its runs, timed or not, include those on the perfect crystal, and the semilocal search for the defect's structures."]}}